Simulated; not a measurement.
{"formula": "Ba2GaAl2", "space_group": "C2/m", "property": "Bader charges", "method": {"name": "r²SCAN, with Bader's analysis of the density", "program": "our DFT code", "known_error": "In our tests on over 100 crystals, our DFT code's and VASP's mean charges of an element differed by 0.01 e in the median, and by about 0.3 e at most, in perchlorates, where our DFT code's match a calculation with all the electrons."}, "notes": ["Sites are numbered by element in the order of the structure's list, and are given only where an element's atoms differ by 0.05 e or more.", "A Bader charge is not an oxidation state: in a salt it's usually smaller, and in an alloy it also counts how the atoms share the space.", "Our own script averages the atoms' charges, and gives any maximum of the density on a bond between two like atoms of a non-metal or metalloid to those atoms.", "Electrons between the atoms, as in an electride, count as an atom's unless the density has a maximum there."], "structure": {"cell": {"a": 13.035, "b": 4.505, "c": 12.111, "beta": 113.14}, "sites": [["Ba", "4i", 0.1185, 0, 0.3981], ["Ba", "4i", 0.2851, 0, 0.8582], ["Ga", "4i", 0.4489, 0, 0.1881], ["Al", "4i", 0.0304, 0, 0.9084], ["Al", "4i", 0.408, 0, 0.3854]], "relaxed_in": "r²SCAN", "starting_structure": "a calculated one from the Alexandria database"}, "values": {"mean_charges_e": {"Ba": 1.14, "Ga": -1.7, "Al": -0.29}, "charges_of_unlike_sites_e": {"Ba1": 1.07, "Ba2": 1.21, "Al1": 0.09, "Al2": -0.67}, "mean_basin_volumes_Å3": {"Ba": 32.0, "Ga": 36.8, "Al": 31.3}}, "ground_state": {"method": "r²SCAN", "program": "our DFT code", "energy_above_hull_meV_per_atom": 80, "magnetic_order": "none"}, "run_times": {"this_property": ["Our DFT code, r²SCAN single point with Bader charges (10 atoms, 288 k-points): 13 s on 16 vCPUs (AMD EPYC)."]}}